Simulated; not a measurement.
{"formula": "Pa6NpN12", "space_group": "R-3", "property": "orbital make-up of the electronic states", "method": {"name": "r²SCAN, with Löwdin's projections of the states", "program": "our DFT code", "known_error": "In our tests on 61 crystals, our DFT code and VASP agreed within 0.05 eV on a centre and 1 point on a share nine times in ten, but another choice of orbitals often changes a share by 10 to 60% of itself, and typically moves a centre by 0.1 eV, or by 0.3 for an early metal's d and 0.7 for a metal's p."}, "notes": ["Our DFT code projects the states on free atoms' orbitals, made orthogonal by Löwdin's method, and our own script averages over energy, so counts and shares are approximate.", "A shell's centre is the mean energy of the middle 80% of its filled states, over all its element's atoms, and its marks are the means around their 10% and 90% points. Its count includes its share of the bonds, so a formally empty shell has one too.", "What a shell has below the lowest energy that is counted, as in the 2s bands of N, O and F, is left out, so its count can be short.", "Energies are from the valence-band top, and states are counted down to −12 eV. A shell may have gaps between its marks, so its centre is a mean and needn't be a level. Weight in a distant band can pull a mark far out, and the centre too.", "In reality the 5f states of Pa and Np are much changed by spin–orbit coupling and by correlation, which are left out, so their figures are only a rough guide.", "The shares of the highest filled and the lowest empty state are means over any states that are degenerate with them. Those within 0.3 eV can differ, since a flatter band nearby can outweigh that state.", "The rest of the states lies in shells that aren't named, such as most elements' outer s, or in no orbital, as between the atoms. Most metals' empty p shells aren't projected on, so their neighbours' counts and shares take in part of that weight.", "The d shells of Pa and Np are wide enough to take in part of the neighbours' states, so their weight in the filled states can be too high.", "The remaining notes are on the crystal's structure and ground state.", "Few compounds of Pa have been made, so a missing competing phase is likelier than usual.", "A partly filled 5f shell has several states in r²SCAN, and a calculation can end in one that is up to 0.1 eV per atom above the lowest, with another gap and another ranking of the magnetic orders.", "The ground state's moments on neptunium are the spins alone, without the orbital moments that spin–orbit coupling brings. The real moments on neptunium, and their order, may be quite different, or they may vanish.", "r²SCAN puts the filled 5f levels of neptunium too high and the empty ones too low, so the real gap may be much wider than r²SCAN's.", "With spin–orbit coupling a gap in r²SCAN is usually too narrow, so it needn't be nearer the real one than the gap without.", "r²SCAN can choose the wrong magnetic order, or give one to a crystal that really has none."], "caution": "The crystal's structure or ground state is in some doubt; see the notes after the results.", "structure": {"cell": {"a": 10.048, "c": 9.432}, "sites": [["Pa", "18f", 0.0477, 0.2558, 0.6558], ["Np", "3a", 0, 0, 0], ["N", "18f", 0.0329, 0.2252, 0.4005], ["N", "18f", 0.0401, 0.2075, 0.895]], "relaxed_in": "r²SCAN", "starting_structure": "a calculated one from the Alexandria database"}, "values": {"filled_shells": {"Pa 6d": {"electrons_per_atom": 1.9, "centre_eV": -3.1, "lower_mark_eV": -7.3, "upper_mark_eV": -1.5}, "Pa 5f": {"electrons_per_atom": 1.5, "centre_eV": -1.56, "lower_mark_eV": -3.9, "upper_mark_eV": -0.6}, "Np 6d": {"electrons_per_atom": 1.8, "centre_eV": -3.14, "lower_mark_eV": -5.2, "upper_mark_eV": -1.6}, "Np 5f": {"electrons_per_atom": 3.8, "centre_eV": -1.15, "lower_mark_eV": -2.9, "upper_mark_eV": 0.0}, "N 2p": {"electrons_per_atom": 3.7, "centre_eV": -2.21, "lower_mark_eV": -3.8, "upper_mark_eV": -0.7}}, "shares_within_0.3_eV_of_the_valence_band_top_percent": {"Np 5f": 90, "N 2p": 5, "Pa 5f": 3, "Pa 6d": 1, "the rest": 1}, "shares_within_0.3_eV_of_the_conduction_band_bottom_percent": {"Pa 5f": 49, "Np 5f": 35, "Pa 6d": 9, "N 2p": 4, "Np 6d": 1, "the rest": 3}, "shares_of_the_highest_filled_state_percent": {"Np 5f": 91, "N 2p": 4, "Pa 5f": 3, "Pa 6d": 1, "the rest": 1}, "shares_of_the_lowest_empty_state_percent": {"Pa 5f": 43, "Np 5f": 40, "Pa 6d": 8, "N 2p": 7, "the rest": 3}}, "ground_state": {"method": "r²SCAN", "program": "our DFT code", "energy_above_hull_meV_per_atom": 0, "magnetic_order": "antiferromagnetic"}, "notes_on_the_results": {"notes": ["The remaining notes are on the crystal's structure and ground state.", "The ground state's band edges weren't searched for again with spin–orbit coupling, so its gap with that may be too wide."]}, "run_times": {"this_property": ["Our DFT code, r²SCAN single point with density of states (38 atoms, 4×4×4 k-mesh, 7×7×7 k-mesh for the density of states, spin-polarised): 2.2 min on 16 vCPUs (Intel Xeon)."]}}